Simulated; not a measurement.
{"formula": "YFe(AsO4)2", "space_group": "I-4m2", "property": "orbital make-up of the electronic states", "method": {"name": "r²SCAN+U (U = 2.5 eV on Fe), with Löwdin's projections of the states", "program": "our DFT code", "known_error": "In our tests on eleven compounds of Cr to Ni, VASP's U, which acts on other orbitals than our DFT code's, gave the d states 1 to 9 points more of the valence edge, in one made the lowest empty state another band's, and moved the d states' centre up by up to 0.4 eV and the anion's p down by up to 0.6 in the five where those were compared, while another choice of orbitals often changes a share by 10 to 60% of itself."}, "notes": ["Our DFT code projects the states on free atoms' orbitals, made orthogonal by Löwdin's method, and our own script averages over energy, so counts and shares are approximate.", "A shell's centre is the mean energy of the middle 80% of its filled states, over all its element's atoms, and its marks are the means around their 10% and 90% points. Its count includes its share of the bonds, so a formally empty shell has one too.", "What a shell has below the lowest energy that is counted, as in the 2s bands of N, O and F, is left out, so its count can be short.", "Energies are from the valence-band top, and states are counted down to −12 eV, or −17 for As 4s. A shell may have gaps between its marks, so its centre is a mean and needn't be a level. Weight in a distant band can pull a mark far out, and the centre too.", "The U lowers the filled states of the shell that it acts on and raises the empty ones, so these figures depend on its size.", "The shares of the highest filled and the lowest empty state are means over any states that are degenerate with them. Those within 0.3 eV can differ, since a flatter band nearby can outweigh that state.", "The rest of the states lies in shells that aren't named, such as most elements' outer s, or in no orbital, as between the atoms. Most metals' empty p shells aren't projected on, so their neighbours' counts and shares take in part of that weight.", "The d shell of Y is wide enough to take in part of the neighbours' states, so its weight in the filled states can be too high.", "The remaining notes are on the crystal's structure and ground state.", "In our tests on oxides, the gap in r²SCAN with a U missed measured ones by 0.5 eV on average, and was about as often too wide as too narrow.", "r²SCAN+U can choose the wrong magnetic order, or give one to a crystal that really has none."], "structure": {"cell": {"a": 6.857, "c": 6.149}, "sites": [["Y", "2a", 0, 0, 0], ["Fe", "2c", 0, 0.5, 0.25], ["As", "2b", 0, 0, 0.5], ["As", "2d", 0, 0.5, 0.75], ["O", "8i", 0.1902, 0, 0.6765], ["O", "8i", 0.3214, 0, 0.0631]], "relaxed_in": "r²SCAN+U (U = 2.5 eV on Fe)", "starting_structure": "a calculated one from the Alexandria database"}, "values": {"filled_shells": {"Y 4d": {"electrons_per_atom": 1.1, "centre_eV": -2.8, "lower_mark_eV": -6.0, "upper_mark_eV": -0.9}, "Fe 3d": {"electrons_per_atom": 5.6, "centre_eV": -6.12, "lower_mark_eV": -6.9, "upper_mark_eV": -2.3}, "As 4s": {"electrons_per_atom": 0.5, "centre_eV": -8.14, "lower_mark_eV": -8.8, "upper_mark_eV": -6.3}, "As 4p": {"electrons_per_atom": 1.2, "centre_eV": -4.38, "lower_mark_eV": -5.6, "upper_mark_eV": -2.6}, "O 2p": {"electrons_per_atom": 5.0, "centre_eV": -2.12, "lower_mark_eV": -5.6, "upper_mark_eV": -0.4}}, "shares_within_0.3_eV_of_the_valence_band_top_percent": {"O 2p": 97, "Fe 3d": 1, "the rest": 1}, "shares_within_0.3_eV_of_the_conduction_band_bottom_percent": {"Fe 3d": 85, "O 2p": 11, "As 4p": 1, "Y 4d": 1, "the rest": 2}, "shares_of_the_highest_filled_state_percent": {"O 2p": 99, "the rest": 1}, "shares_of_the_lowest_empty_state_percent": {"Fe 3d": 92, "O 2p": 6, "As 4p": 1, "the rest": 1}}, "ground_state": {"method": "r²SCAN+U", "program": "our DFT code", "energy_above_hull_meV_per_atom": 95, "magnetic_order": "antiferromagnetic"}, "run_times": {"this_property": ["Our DFT code, r²SCAN+U single point with density of states (24 atoms, 75 k-points, 726-point k-mesh for the density of states, spin-polarised): 2.2 min on 16 vCPUs (AMD EPYC)."]}}